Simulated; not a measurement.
{"formula": "LiTbS2", "space_group": "R-3m", "property": "electric field gradients and quadrupole couplings", "method": {"name": "r²SCAN", "program": "our DFT code", "known_error": "In our tests on 74 crystals, 83 quadrupole couplings of various elements lay typically 10% from the measured ones, and within 25% four times in five, though small ones can be far off."}, "notes": ["The gradients are for atoms at rest. Vzz is the tensor's principal value of largest size. A coupling is the size of eQVzz/h, for the isotope's tabulated quadrupole moment Q (Stone, IAEA, INDC(NDS)-0833, 2021).", "Any hyperfine field from the 4f moments of Tb is left out.", "The remaining notes are on the crystal's structure and ground state.", "Tb is calculated as trivalent, with its 4f electrons held in the core, so their moment and levels are left out. Its PAW file is pslibrary's, regenerated with an added f projector that was set by agreement with VASP.", "The gap in r²SCAN is usually too narrow, but the 4f levels that are left out, above all Pr's and Tb's, can really lie inside a wide gap, and make the real one narrower still."], "caution": "The crystal's structure or ground state is in some doubt; see the notes after the results.", "structure": {"cell": {"a": 3.925, "c": 18.534}, "sites": [["Li", "3a", 0, 0, 0], ["Tb", "3b", 0, 0, 0.5], ["S", "6c", 0, 0, 0.2501]], "relaxed_in": "r²SCAN", "starting_structure": "a calculated one from the Materials Project"}, "values": {"sites": {"Li": {"Vzz_1e21_V_per_m2": 0.022, "asymmetry": 0.0, "Vzz_axis": "along c", "isotope": "7Li", "quadrupole_coupling_size_MHz": 0.021, "highest_NQR_line_MHz": 0.011}, "Tb": {"Vzz_1e21_V_per_m2": null}, "S": {"Vzz_1e21_V_per_m2": -0.29, "asymmetry": 0.0, "isotope": "33S", "quadrupole_coupling_size_MHz": 0.492, "highest_NQR_line_MHz": 0.246}}}, "ground_state": {"method": "r²SCAN", "program": "our DFT code", "energy_above_hull_meV_per_atom": 0, "magnetic_order_without_4f_moments": "none"}, "notes_on_the_results": {"notes": ["In 10²¹ V/m², Vzz comes out as +2.14 (asymmetry 0.00) at Tb. That isn't given as a value, since the 4f electrons are frozen as a round shell, which leaves out their own gradient.", "The remaining notes are on the crystal's structure and ground state.", "Learned potentials relaxed some other structures of this formula and put them higher, and DFT didn't calculate them, so one may still be lower."]}, "run_times": {"this_property": ["Our DFT code, r²SCAN single point with electric field gradients (4 atoms, 500 k-points): 2 s on 4 vCPUs (AMD EPYC)."]}}